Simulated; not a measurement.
{"formula": "LiPd2In", "space_group": "I4/mmm", "property": "plasma frequency and Fermi velocity", "method": {"name": "r²SCAN", "program": "The DFT code and BoltzTraP2 26.3.1", "known_error": "In our tests on 28 metals, its plasma frequencies missed the measured ones by 13% in the median and were mostly too high, most of all in the magnets Fe and FeSn, at 1.7 and 2.6 times the measured."}, "notes": ["BoltzTraP2 interpolated the bands from 301 irreducible k-points. The sums over the Fermi surface are at 300 K, without spin–orbit coupling. The plasma frequency is Drude's, unscreened. All electrons are taken to have one mean free path λ, which isn't calculated. Correlations that make electrons heavier are left out."], "caution": "The crystal's structure or ground state is in some doubt; see the notes after the results.", "structure": {"cell": {"a": 4.18, "c": 7.095}, "sites": [["Li", "2a", 0, 0, 0], ["Pd", "4d", 0, 0.5, 0.25], ["In", "2b", 0, 0, 0.5]], "relaxed_in": "r²SCAN", "starting_structure": "a calculated one from the Open Quantum Materials Database"}, "values": {"plasma_frequency_eV": 6.89, "rms_fermi_velocity_1e5_m_per_s": 11.2, "resistivity_times_mean_free_path_1e-16_ohm_m2": 11.9, "lowest_plasma_frequency_eV": 5.92, "highest_plasma_frequency_eV": 8.5, "resistivity_times_mean_free_path_along_best_axis_1e-16_ohm_m2": 7.87, "resistivity_times_mean_free_path_along_worst_axis_1e-16_ohm_m2": 15.9}, "ground_state": {"method": "r²SCAN", "program": "dft", "energy_above_hull_meV_per_atom": 0, "magnetic_order": "none"}, "notes_on_the_results": {"notes": ["The plasma frequency is 5.92 eV in the ab plane and 8.50 along c, with a root mean square of 6.89. On their own k-mesh, these sums have 0.22 states per eV and atom at the Fermi level.", "The resistivity times λ is 15.9 × 10⁻¹⁶ Ω m² in the ab plane and 7.87 along c, with a harmonic mean of 11.9.", "The remaining notes are on the crystal's structure and ground state.", "Learned potentials relaxed some other structures of this formula and put them higher, and DFT didn't calculate them, so one may still be lower."]}, "run_times": {"this_property": ["r²SCAN single point with band energies, 3 runs (4 atoms, 800 k-points): from 15 s (bands at 114 k-points) to 22 s (bands at 301 k-points) on 4 vCPUs (Intel Xeon), summing to 58 s.", "BoltzTraP2, band interpolation and Boltzmann transport, 2 runs (4 atoms, 3 bands): 6 s (301 irreducible k-points) and 7 s (114 irreducible k-points) on 4 vCPUs (AMD EPYC).", "Together these used 4.7 vCPU-minutes."]}}